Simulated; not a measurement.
{"formula": "MgZr3NiIr2Al2", "space_group": "Amm2", "property": "Bader charges", "method": {"name": "r²SCAN, with Bader's analysis of the density", "program": "our DFT code", "known_error": "In our tests on over 100 crystals, our DFT code's and VASP's mean charges of an element differed by 0.01 e in the median, and by about 0.3 e at most, in perchlorates, where our DFT code's match a calculation with all the electrons."}, "notes": ["A Bader charge is not an oxidation state: in a salt it's usually smaller, and in an alloy it also counts how the atoms share the space.", "Our own script averages the atoms' charges, and gives any maximum of the density on a bond between two like atoms of a non-metal or metalloid to those atoms.", "Electrons between the atoms, as in an electride, count as an atom's unless the density has a maximum there.", "The values leave out spin–orbit coupling."], "values": {"mean_charges_e": {"Mg": 1.51, "Zr": 1.58, "Ni": -2.97, "Ir": -2.93, "Al": 1.29}, "mean_basin_volumes_Å3": {"Mg": 5.9, "Zr": 14.3, "Ni": 27.1, "Ir": 29.9, "Al": 9.8}}, "structure": {"cell": {"a": 3.482, "b": 12.393, "c": 7.194}, "sites": [["Mg", "2a", 0, 0, 0], ["Zr", "2b", 0.5, 0, 0.3545], ["Zr", "4e", 0.5, 0.2078, 0.9615], ["Ni", "2b", 0.5, 0, 0.7378], ["Ir", "4d", 0, 0.1694, 0.2604], ["Al", "4d", 0, 0.1229, 0.6343]], "relaxed_in": "r²SCAN", "starting_structure": "a calculated one from the Open Quantum Materials Database"}, "ground_state": {"method": "r²SCAN", "program": "our DFT code", "energy_above_hull_meV_per_atom": 28, "magnetic_order": "none"}, "run_times": {"this_property": ["Our DFT code, r²SCAN single point with Bader charges (9 atoms, 576 k-points): 50 s on 4 vCPUs (AMD EPYC)."]}}